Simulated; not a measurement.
{"formula": "La2Co2Ga2N", "space_group": "C2/m", "property": "orbital make-up of the electronic states", "method": {"name": "r²SCAN, with Löwdin's projections of the states", "program": "our DFT code", "known_error": "In our tests on 61 crystals, our DFT code and VASP agreed within 0.05 eV on a centre and 1 point on a share nine times in ten, but another choice of orbitals often changes a share by 10 to 60% of itself, and typically moves a centre by 0.1 eV, or by 0.3 for an early metal's d and 0.7 for a metal's p."}, "notes": ["Our DFT code projects the states on free atoms' orbitals, made orthogonal by Löwdin's method, and our own script averages over energy, so counts and shares are approximate.", "A shell's centre is the mean energy of the middle 80% of its filled states, over all its element's atoms, and its marks are the means around their 10% and 90% points. Its count includes its share of the bonds, so a formally empty shell has one too.", "What a shell has below the lowest energy that is counted, as in the 2s bands of N, O and F, is left out, so its count can be short.", "Energies are from the Fermi level, and states are counted down to −12 eV, or −17 for Ga 4s. A shell may have gaps between its marks, so its centre is a mean and needn't be a level. Weight in a distant band can pull a mark far out, and the centre too.", "Densities of states are of both spins, and are converged to about 5%, except beside narrow peaks and in dips. Those at the Fermi level are averaged over about 0.1 eV, so beside a steep edge they take in its tail.", "The rest of the states lies in shells that aren't named, such as most elements' outer s, or in no orbital, as between the atoms. Most metals' empty p shells aren't projected on, so their neighbours' counts and shares take in part of that weight.", "The d shell of La is wide enough to take in part of the neighbours' states, so its weight in the filled states and at the Fermi level can be too high.", "The f shell of La is empty in the free atom, so its count is mixed in from other states, and its weight in the filled states and at the Fermi level depends much on the projection.", "The remaining notes are on the crystal's structure and ground state.", "r²SCAN can give a metal moments that are too large, or that the real one lacks, and can choose the wrong order.", "r²SCAN puts the magnetic metals Cr, Fe and Co too low in energy beside many of their compounds, so this crystal's energy above the hull may be too high."], "caution": "The crystal's structure or ground state is in some doubt; see the notes after the results.", "values": {"filled_shells": {"La 5d": {"electrons_per_atom": 2.0, "centre_eV": -2.46, "lower_mark_eV": -6.3, "upper_mark_eV": -0.5}, "La 4f": {"electrons_per_atom": 0.2, "centre_eV": -1.86, "lower_mark_eV": -5.2, "upper_mark_eV": -0.3}, "Co 3d": {"electrons_per_atom": 7.7, "centre_eV": -2.17, "lower_mark_eV": -4.3, "upper_mark_eV": -0.8}, "Ga 4s": {"electrons_per_atom": 1.2, "centre_eV": -6.52, "lower_mark_eV": -7.8, "upper_mark_eV": -3.4}, "Ga 4p": {"electrons_per_atom": 2.2, "centre_eV": -2.13, "lower_mark_eV": -4.5, "upper_mark_eV": -0.6}, "N 2p": {"electrons_per_atom": 4.0, "centre_eV": -4.45, "lower_mark_eV": -5.8, "upper_mark_eV": -1.6}}, "states_at_the_fermi_level_per_eV_per_atom": 0.34, "mean_states_per_eV_per_atom_in_ranges_from_the_fermi_level": {"−1.5 to 0 eV": 0.83, "−0.3 to 0 eV": 0.42, "0 to 0.3 eV": 0.44, "0 to 1.5 eV": 0.67}, "shares_at_the_fermi_level_percent": {"Co 3d": 38, "La 5d": 24, "Ga 4p": 22, "La 4f": 5, "N 2p": 4, "Ga 4s": 2, "the rest": 5}, "states_at_the_fermi_level_per_eV_per_atom_of_its_element": {"La 5d": 0.28, "La 4f": 0.061, "Co 3d": 0.45, "Ga 4s": 0.019, "Ga 4p": 0.26, "N 2p": 0.11}}, "structure": {"cell": {"a": 11.436, "b": 4.063, "c": 7.225, "beta": 129.48}, "sites": [["La", "4i", 0.4497, 0, 0.1794], ["Co", "4i", 0.1882, 0, 0.2931], ["Ga", "4i", 0.1759, 0, 0.6162], ["N", "2a", 0, 0, 0]], "relaxed_in": "r²SCAN", "starting_structure": "a calculated one from the Alexandria database"}, "ground_state": {"method": "r²SCAN", "program": "our DFT code", "energy_above_hull_meV_per_atom": 138, "magnetic_order": "antiferromagnetic"}, "notes_on_the_results": {"notes": ["Within 1.5 eV of the Fermi level the density of states, per eV and atom and averaged over about 0.1 eV, is highest (1.28) at −0.90 eV. Within 1.5 eV of the Fermi level it is lowest (0.34) at the Fermi level.", "The remaining notes are on the crystal's structure and ground state.", "In its magnetic order, a distortion strains the crystal by up to 0.6% and shifts atoms by up to 0.03 Å, which is averaged out in the structure that is given."]}, "run_times": {"this_property": ["Our DFT code, r²SCAN single point with density of states (14 atoms, 245 k-points, 1,440-point k-mesh for the density of states, spin-polarised): 3.0 min on 16 vCPUs (AMD EPYC)."]}}